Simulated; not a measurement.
{"formula": "ZrIrP", "space_group": "Pnma", "property": "Mössbauer parameters", "of": {"nucleus": "193Ir"}, "method": {"name": "r²SCAN", "program": "dft", "known_error": "These runs use's own PAW data, which differ from the ground state's."}, "notes": ["Spin–orbit coupling is left out, which can move the gradients at and beside Ir. In our tests it moved some heavy elements' by next to nothing, and Bi's in Bi₂Se₃ by over half."], "structure": {"cell": {"a": 6.528, "b": 3.829, "c": 7.38}, "sites": [["Zr", "4c", 0.0251, 0.25, 0.1776], ["Ir", "4c", 0.1437, 0.25, 0.5641], ["P", "4c", 0.2621, 0.25, 0.8776]], "relaxed_in": "r²SCAN", "starting_structure": "a calculated one, made by putting other elements into a structure from the Materials Project or the Crystallography Open Database and relaxing it with the learned potential PET-OMat"}, "values": {"sites": {"Ir": {"isomer_shift_mm_per_s": -0.76, "quadrupole_splitting_mm_per_s": 0.56, "Vzz_1e21_V_per_m2": 3.63, "asymmetry": 0.08, "Vzz_axis": "at 52° to its shortest bond (to P)"}}}, "ground_state": {"method": "r²SCAN", "program": "dft", "energy_above_hull_meV_per_atom": 0, "magnetic_order": "none"}, "notes_on_the_results": {"notes": ["The parameters are for atoms at rest. Velocities are for the γ ray of 73 keV. The splitting has the sign of eQVzz, for the ground level's tabulated quadrupole moment Q of +751 mb (Stone, IAEA, INDC(NDS)-0833, 2021).", "By Löwdin's projections in the DFT code, Ir's d orbitals hold 8.10 electrons, and dxy + dx²−y² − (dxz + dyz)/2 − dz² is −0.02, with z along the axis of Vzz. These counts move charge from anions to cations, so they compare only between sites with like neighbours, and to about 0.03 electron. A positive imbalance makes Vzz more positive, but uneven p orbitals, which aren't counted, often outweigh it.", "The isomer shift is against Ir metal, from the density at the nucleus by a straight line that is fitted to the measured shifts of 7 sites. So few sites make the known error itself unsure, and five of them are complex ions, which we calculated in salts of our own choice."]}, "run_times": {"this_property": ["r²SCAN single point with electric field gradients (12 atoms, 1,008 k-points): 2.4 min on 4 vCPUs (Intel Xeon).", "r²SCAN single point with electric field gradients on a coarser k-mesh as a check (12 atoms, 500 k-points): 39 s on 4 vCPUs (Intel Xeon).", "r²SCAN single point (12 atoms, 500 k-points): 12 s on 16 vCPUs (AMD EPYC).", "Together these used 15 vCPU-minutes."]}}